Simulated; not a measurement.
{"formula": "Lu2Mo2C3", "space_group": "C2/m", "property": "Seebeck coefficient against doping and temperature", "of": {"carriers": "holes"}, "method": {"name": "Boltzmann equation at a constant relaxation time, on r²SCAN's bands with spin–orbit coupling", "program": "The DFT code and BoltzTraP2 26.3.1", "known_error": "In our tests on six undoped semimetals at 300 K, it had the wrong sign in four, and missed the measured coefficients by 9 to 177 μV/K. In later tests with the DFT code on ScAs and WSi₂, whose bands overlap by over 1 eV, it had the right signs, and missed their small coefficients by up to 7 μV/K. Our only test on a doped crystal whose bands overlap by over 0.1 eV in r²SCAN was Cu₃SbSe₄, which is really a semiconductor, and there it missed measured coefficients by up to 340 μV/K."}, "notes": ["BoltzTraP2 interpolated the bands from 650 k-points that symmetry leaves distinct, and misses further points near the edges by about 14 meV.", "Each mass is that of one parabolic band with as many holes and the same conductivity or Seebeck coefficient. Those are of the holes alone, and count the undoped crystal's own among them.", "The values without an axis are for grains of all orientations side by side. In so low a symmetry the axes are the conductivity's principal ones, which are found anew at each doping and temperature.", "While one sign of carrier conducts, the coefficient depends on how the relaxation time changes with energy, and not on its length. The second set of values has scattering in proportion to the density of states, which in doped crystals missed measurements by more, nearly always falling short, and sometimes had the wrong sign. Among undoped semimetals it had the measured sign in CoSi, NbP, NbAs, TaAs and ScAs, but on r²SCAN's bands not in Fe₂VAl.", "Doping only moves the Fermi level in the static crystal's bands, which is crude at 10²¹ per cm³. Phonon drag and polarons are left out, and whether the crystal can be so doped or so heated isn't calculated."], "caution": "Some of these results are doubtful; see the notes after them.", "values": {"seebeck_coefficient_microvolt_per_K": null}, "structure": {"cell": {"a": 11.206, "b": 3.328, "c": 5.576, "beta": 109.27}, "sites": [["Lu", "4i", 0.3841, 0, 0.6822], ["Mo", "4i", 0.1476, 0, 0.8667], ["C", "2a", 0, 0, 0], ["C", "4i", 0.2697, 0, 0.2476]], "relaxed_in": "r²SCAN", "starting_structure": "a calculated one from the Materials Project"}, "ground_state": {"method": "r²SCAN", "program": "dft", "energy_above_hull_meV_per_atom": 44, "magnetic_order": "none"}, "notes_on_the_results": {"notes": ["The interpolation misses further points near the edges by about 14 meV, which is more than our check allows. So the figures are only a guide, and aren't counted as this crystal's values.", "The undoped crystal's own electrons and holes change the coefficient by 10 μV/K or more up to 10²¹ per cm³ at 300 K, up to 10²¹ at 600 K and up to 10²¹ at 900 K, and the second set's often at heavier doping and lower temperature too. Those values, of which some even have their sign reversed, hang on the overlap, and on giving electrons and holes the same relaxation time. r²SCAN can close a real gap.", "The bands have an overlap of 0.45 eV, against an overlap of 0.51 eV without spin–orbit coupling. A narrow gap or an overlap can change much with the method, and these results with it.", "Within 0.3 eV of their top, the valence bands have maxima at a point near k = (0.96, 0.09, −0.49) (2 valleys), at a point near k = (1, 0.18, 0) (2 valleys, 0.01 eV lower) and at a point near k = (0.3, 0.02, 0.31) (2 valleys, 0.10 eV lower). Here k is in the reciprocal axes of the conventional cell. Valleys with a barrier of under 15 meV between them count as one.", "If the real crystal has a gap, even HSE06 may leave it too narrow or closed, since the structure was relaxed without one, which can move the bonds that set it.", "The undoped values hang on the overlap, and the coefficient above all on the assumption that electrons and holes have the same relaxation time. At 300 and 600 K the two sets disagree even in its sign, so the bands alone don't settle it.", "The highest power factor is sought among the dopings of 10¹⁷ to 10²¹ per cm³ that give the coefficient the carriers' own sign, and leave the Fermi level within 0.5 eV of the overlap. At 300, 600 and 900 K it is still rising at one of those limits. At 300, 600 and 900 K its coefficient is under 100 μV/K in size, so the carriers' own conduction of heat would leave a poor thermoelectric.", "The remaining notes are on the crystal's structure and ground state.", "The crystal lies 44 meV per atom above another structure of this formula, one built by analogy with a form of Tb₂Mo₂C₃, in space group C2/m too but with its atoms arranged differently."]}, "run_times": {"this_property": ["r²SCAN+SOC single point with band energies, 3 runs (7 atoms, 600 k-points): from 18 s (bands at 264 k-points) to 36 s (bands at 121 k-points) on 16 vCPUs, summing to 86 s.", "BoltzTraP2, band interpolation and Boltzmann transport (7 atoms, 7 bands, 650 irreducible k-points): 10 s on 4 vCPUs (Intel Xeon).", "BoltzTraP2, band interpolation and search for valleys (7 atoms, 7 bands, 650 irreducible k-points): 7 s on 4 vCPUs (Intel Xeon).", "Together these used 24 vCPU-minutes."]}}